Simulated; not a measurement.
{"formula": "TiTaMoRh", "space_group": "F-43m", "property": "plasma frequency and Fermi velocity", "method": {"name": "r²SCAN", "program": "The DFT code and BoltzTraP2 26.3.1", "known_error": "In our tests on 28 metals, its plasma frequencies missed the measured ones by 13% in the median and were mostly too high, most of all in the magnets Fe and FeSn, at 1.7 and 2.6 times the measured."}, "notes": ["BoltzTraP2 interpolated the bands from 1771 irreducible k-points. The sums over the Fermi surface are at 300 K, without spin–orbit coupling. The plasma frequency is Drude's, unscreened. All electrons are taken to have one mean free path λ, which isn't calculated. Correlations that make electrons heavier are left out."], "structure": {"cell": {"a": 6.298}, "sites": [["Ti", "4a", 0, 0, 0], ["Ta", "4b", 0.5, 0.5, 0.5], ["Mo", "4c", 0.25, 0.25, 0.25], ["Rh", "4d", 0.75, 0.75, 0.75]], "relaxed_in": "r²SCAN", "starting_structure": "a calculated one from the Alexandria database"}, "values": {"plasma_frequency_eV": 3.81, "rms_fermi_velocity_1e5_m_per_s": 4.96, "resistivity_times_mean_free_path_1e-16_ohm_m2": 18.6}, "ground_state": {"method": "r²SCAN", "program": "dft", "energy_above_hull_meV_per_atom": 25, "magnetic_order": "none"}, "notes_on_the_results": {"notes": ["On their own k-mesh, these sums have 0.35 states per eV and atom at the Fermi level."]}, "run_times": {"this_property": ["r²SCAN single point with band energies, 8 runs (4 atoms, 9×9×9 k-mesh): from 8 s (bands at 56 k-points) to 20 s (bands at 320 k-points) on 4 vCPUs (AMD EPYC), summing to 1.9 min.", "r²SCAN single point with band energies (4 atoms, 9×9×9 k-mesh, bands at 1,771 k-points): 15 s on 16 vCPUs (AMD EPYC).", "BoltzTraP2, band interpolation and Boltzmann transport, 5 runs (4 atoms, 4 bands): from 8 s (56 irreducible k-points) to 45 s (1,771 irreducible k-points) on 4 vCPUs, summing to 83 s.", "Together these used 17 vCPU-minutes."]}}